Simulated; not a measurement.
{"step": "Ru(cyclo[C(CHCH3)CHCHCHCH])(dmpd)* → Ru(dmpd)* + cyclo[C(CHCH3)CHCHCHCH]*", "abbreviations": {"dmpd": "2,4-dimethylpentadienyl, C7H11"}, "face": "Ru(10-11)", "about": "Part of a network of reactions for the thermal atomic layer deposition of Ru on itself. The slab was cut from the crystal at rev-vdW-DF2's lattice (a = 2.711, c = 4.276 Å), and is 6.5 Å thick, with its lowest 50% of atoms held. In rev-vdW-DF2 its surface energy is 10% above that of the lowest face that was tried, (0001). In rev-vdW-DF2's tests of this slab with Cl, CO and an adatom, a finer k-mesh than the energies' moved an energy of adsorption by up to 0.02 eV (1.0%), a wider cell (where the site was the same) by 0.008 eV (0.4%), and more held layers by 0.09 eV (4.8%), where the percentages are of those energies' mean size.", "method": "Plane-wave PAW DFT in our DFT code. rev-vdW-DF2 made the structures and vibrations, from starts that learned potentials proposed, and r²SCAN+rVV10, optB88-vdW and RPBE are single points on those structures. optB88-vdW is close kin to rev-vdW-DF2, so their agreement shows little, and RPBE has no dispersion, so it binds large fragments too weakly. A star marks what is adsorbed. Each fragment is alone in its cell on a clean face, where a film that grows is crowded and rough. Energies are electronic, with no zero-point energy unless they say so. The slab is Ru96, with its lowest 48 atoms held, in a cell of 1.59 nm² by 25 Å, with a dipole correction. Its k-mesh is 2×2 shifted for structures and 2×2 shifted for energies, which are extrapolated from a Gaussian smearing of 0.2 eV. Each energy had a search for lower electronic states. rev-vdW-DF2's also tested for a magnet, and the other methods have spin only where it found one. Wavenumbers are with the slab held still, so by the reduced mass the stretch of a bond to one of its atoms is too low, by up to about half where that atom is much the lighter. Reactants and products are each at their lowest found, and apart, from runs that aren't among those timed here. Atoms count as bonded within 1.22 times the sum of their covalent radii plus 0.1 Å, and hollows of different stacking aren't told apart.", "search": "The learned potential PET-MAD began 32 scans, and refined the lowest, which it also tried at 24 other places. Another learned potential climbed from 32 copies of the lowest tops. DFT tried 2 of the lowest paths, and a lower one may exist. Moves between sites and conformers are taken to be faster than the step. One calculator jumped between all these structures, which is the likely cause of any warning on its trajectory's energy.", "known_errors": ["Against 15 barriers of small molecules on Ru, Rh, Ir and NiAl, derived from measurements (three are those of functionals that match molecular beams, one of them RPBE), the mean absolute error was 0.41 eV (46% of the mean size) in rev-vdW-DF2, 0.50 (55%) in r²SCAN+rVV10, 0.35 (39%) in optB88-vdW and 0.16 (18%) in RPBE. On average rev-vdW-DF2 put the 7 from the gas 0.56 eV (77%) too low, the 5 splittings on the surface 0.29 eV (31%) too low and the 3 recombinations 0.28 eV (22%) too high. In rev-vdW-DF2, 29 differences between them of over 0.2 eV (0.87 on average) were 58% off, and 86% had the right sign. So rev-vdW-DF2 missed our pass mark (0.2 eV and 25%, with differences under 50% off and 85% right in sign). RPBE met it. Trends between faces are barely tested. No measured case had a halogen, a precursor or a large ligand, or was on Mo or a silicide.", "In all 26 whole reactions that were checked against tabulated enthalpies (of metal halides, carbonyls and RuO₄), all four methods put the way from the gaseous precursor to the film too far uphill, by a mean 1.6 to 1.9 eV a molecule (47% to 57% of the mean size). Their spread doesn't show this error, and how it's shared among the steps is unknown.", "A random 162 steps were searched again on PET-MAD alone, about three times as hard and from another seed. In rev-vdW-DF2 its top was over 0.1 eV lower (about 14% of a typical barrier) in 24, and that much higher in 11. Only 10 of the lower ones were converged saddles that lead to the products, and those were at most 0.5 eV lower.", "As a test of the program alone, VASP made r²SCAN+rVV10 single points on the same structures for 1099 steps of smaller fragments without spin. Its barriers differed from our DFT code's by a mean 0.004 eV (0.6% of their mean size), and by at most 0.03."], "outcome": "The top is a saddle that was converged on DFT's forces, with a negative curvature along its mode. DFT relaxations from its two sides gave the structures before and after it. Those could stop at 0.05 eV/Å, so either may be a shelf and no true minimum. The saddle's mode hardly changes the reacting Ru–C distance, so it's mainly another motion, such as a turn, a slide or an approach to the slab.", "top_above_the_reactants_eV": {"rev-vdW-DF2": 0.37, "r²SCAN+rVV10": 0.41, "optB88-vdW": 0.45, "RPBE": 0.41, "range": "0.08 eV, 20% of their mean size (0.08 eV without RPBE)"}, "reaction_energy_eV": {"rev-vdW-DF2": -1.03, "r²SCAN+rVV10": -1.13, "optB88-vdW": -0.98, "RPBE": -1.15, "range": "0.17 eV, 16% of their mean size (0.15 eV without RPBE)", "signs": "agree"}, "rates": {"about": "By transition-state theory, at kT/h over the highest in free energy of the top and the two sides, with no tunnelling, diffusion or count of equivalent paths. Where two fragments meet, a constant is per site, and is to be multiplied by both coverages. The adsorbate's atoms vibrate harmonically on a rigid slab, with imaginary modes and those under 50 cm⁻¹ raised to that, which understates the entropy of what is loosely bound.", "°C": [200, 300, 400], "forward": {"rev-vdW-DF2_zero_point_change_to_the_top_eV": -0.12, "rev-vdW-DF2_prefactor_over_the_top_at_300_°C_per_s": "2.1e+12", "log10_rate_constant_per_s": {"rev-vdW-DF2": [9.7, 10.2, 10.6], "r²SCAN+rVV10": [9.3, 9.8, 10.2], "optB88-vdW": [8.8, 9.4, 9.9], "RPBE": [9.2, 9.8, 10.2], "range": [0.9, 0.8, 0.7], "range_without_RPBE": [0.9, 0.8, 0.7]}}, "backward": {"rev-vdW-DF2_zero_point_change_to_the_top_eV": -0.12, "rev-vdW-DF2_prefactor_over_the_top_at_300_°C_per_s": "3.9e+12", "log10_rate_constant_per_s": {"rev-vdW-DF2": [-1.1, 1.3, 3.0], "r²SCAN+rVV10": [-2.6, 0.1, 2.0], "optB88-vdW": [-1.5, 1.0, 2.8], "RPBE": [-2.9, -0.1, 1.8], "range": [1.8, 1.4, 1.2], "range_without_RPBE": [1.5, 1.2, 1.0]}}}, "in_rev-vdW-DF2": {"apart": {"Ru(cyclo[C(CHCH3)CHCHCHCH])(dmpd)*": "Ru to 4 Ru; C to 1 Ru (×7); C to 2 Ru (×2)", "Ru(dmpd)*": "Ru to 5 Ru; C to 2 Ru; H to 1 Ru; C to 1 Ru (×3)", "cyclo[C(CHCH3)CHCHCHCH]*": "C to 1 Ru (×4); C to 2 Ru (×2)"}, "along_the_path": {"before": {"eV_against_the_top_on_the_structures_mesh": -0.06, "parting_Ru1–C33_Å": 2.36, "bonded": "Ru to 4 Ru; C to 3 Ru; H to 1 Ru; C to 1 Ru (×7); C to 2 Ru (×2)"}, "top": {"eV_against_the_top_on_the_structures_mesh": 0.0, "parting_Ru1–C33_Å": 2.52, "bonded": "Ru to 5 Ru; C to 3 Ru; H to 1 Ru; C to 1 Ru (×8); C to 2 Ru"}, "after": {"eV_against_the_top_on_the_structures_mesh": -0.1, "parting_Ru1–C33_Å": 2.87, "bonded": "Ru to 5 Ru; C to 3 Ru; H to 1 Ru; C to 1 Ru (×7); C to 2 Ru (×2)"}}, "at_the_top": {"bonds_to_the_slab_Å": {"Ru1–Ru(s)": [2.39, 2.41, 2.74, 2.75, 3.08], "C2–Ru(s)": [2.22, 2.32, 2.45], "H4–Ru(s)": [1.95], "C5–Ru(s)": [2.3], "C12–Ru(s)": [2.15], "C13–Ru(s)": [2.18, 2.44], "C24–Ru(s)": [2.27], "C26–Ru(s)": [2.15], "C27–Ru(s)": [2.23], "C29–Ru(s)": [2.34], "C31–Ru(s)": [2.18], "C33–Ru(s)": [2.31]}, "own_bonds_Å": {"C2–H4": 1.15, "C2–C5": 1.46, "C5–C6": 1.51, "Ru1–C10": 2.15, "C5–C10": 1.47, "C10–C12": 1.5, "C12–C13": 1.46, "C12–C16": 1.52, "C20–C24": 1.52, "C24–C26": 1.47, "C26–C27": 1.47, "C27–C29": 1.49, "C29–C31": 1.46, "Ru1–C33": 2.52, "C26–C33": 1.45, "C31–C33": 1.49}, "bader_charge_e": -1.14, "bader_charges_e": {"Ru1": 0.2, "C2": -0.29, "C5": -0.08, "C6": 0.03, "C10": -0.14, "C12": -0.08, "C13": -0.23, "C16": 0.02, "C20": 0.02, "C24": -0.12, "C26": -0.1, "C27": -0.16, "C29": -0.16, "C31": -0.12, "C33": -0.18}, "work_function_eV": {"clean": 5.2, "with_it": 4.0}, "d_band_centre_of_the_bonded_atoms_when_clean_eV": -1.38, "largest_move_of_a_slab_atom_Å": 0.2, "wavenumbers_cm-1": "106i 86 92 100 117 126 153 164 168 171 185 191 195 201 205 224 254 273 293 298 322 340 341 387 388 411 439 447 473 489 508 555 564 579 663 687 705 706 717 761 797 813 821 824 853 887 915 926 927 931 959 968 976 982 998 1007 1009 1015 1031 1094 1110 1127 1134 1196 1216 1220 1236 1252 1263 1294 1311 1320 1337 1343 1346 1349 1352 1398 1414 1418 1421 1426 1435 2440 2684 2711 2758 2823 2864 2878 2899 2908 2918 2919 2933 2962 3000 3001 3006 3017 3026 3054", "structure_Å": "Ru1 0.00 0.00 1.47; C2 -3.57 1.35 1.59; H3 -4.62 1.03 1.85; H4 -3.56 2.50 1.64; C5 -2.54 0.69 2.38; C6 -3.00 -0.44 3.27; H7 -2.17 -1.14 3.50; H8 -3.37 -0.03 4.23; H9 -3.81 -1.02 2.81; C10 -1.24 1.29 2.66; H11 -0.83 0.99 3.65; C12 -0.96 2.72 2.27; C13 0.42 3.07 1.96; H14 0.68 4.15 2.15; H15 1.24 2.40 2.24; C16 -1.79 3.82 2.90; H17 -2.87 3.60 2.96; H18 -1.68 4.77 2.35; H19 -1.43 3.98 3.93; C20 0.29 -3.40 3.12; H21 -0.30 -2.50 2.88; H22 -0.40 -4.25 3.08; H23 0.66 -3.30 4.16; C24 1.45 -3.57 2.15; H25 1.97 -4.54 2.29; C26 2.42 -2.47 2.09; C27 3.85 -2.59 1.77; H28 4.41 -3.46 2.16; C29 4.48 -1.24 1.88; H30 5.48 -1.13 2.30; C31 3.42 -0.28 2.19; H32 3.58 0.61 2.79; C33 2.15 -1.05 2.27; H34 1.34 -0.72 2.96; Ru(s) 1.40 0.76 -0.32; Ru(s) -0.51 -1.57 -0.29; Ru(s) -0.61 2.35 0.18; Ru(s) -2.40 0.15 0.14; Ru(s) 2.08 -1.79 0.08; Ru(s) -3.26 2.69 -0.28; Ru(s) -5.00 0.59 -0.26; Ru(s) 1.07 4.42 0.03; Ru(s) 0.47 -3.98 0.15; Ru(s) 4.22 -3.54 -0.22; Ru(s) 3.93 0.21 0.13"}}, "notes": ["Whatever has over nine atoms other than H is in a wider cell than the rest. Each energy is taken against its own cell's clean slab."], "doubts": ["Some of these results are doubtful; see the notes after them."], "notes_on_the_results": {"doubts": ["Ru(cyclo[C(CHCH3)CHCHCHCH])(dmpd)* has a ring that lies on the slab, and holds its Ru by only one carbon, so it's well on the way to splitting."]}, "run_times": ["a search for a fragment's poses with the learned potential PET-MAD (130 atoms): 1,447 s on 16 vCPUs (AMD EPYC).", "a search for a step's saddles with the learned potential PET-MAD (130 atoms): 3,830 s on 16 vCPUs (AMD EPYC).", "rev-vdW-DF2 search for a saddle and its ends in our DFT code, with the learned potential PET-MAD choosing the steps, 2 runs (130 atoms): 786 to 5,096 s each on 16 vCPUs (AMD EPYC, Intel Xeon).", "rev-vdW-DF2 relaxation of a slab in our DFT code (96 atoms): 107 s on 16 vCPUs (Intel Xeon).", "rev-vdW-DF2 single point on a slab in our DFT code, with a search for lower electronic states, 3 runs (96 to 130 atoms): 45 to 1,007 s each on 16 vCPUs (AMD EPYC, Intel Xeon).", "r²SCAN+rVV10 single point on a slab in our DFT code, with a search for lower electronic states, 2 runs (96 to 130 atoms): 422 to 1,211 s each on 16 vCPUs (Intel Xeon).", "optB88-vdW single point on a slab in our DFT code, with a search for lower electronic states, 2 runs (96 to 130 atoms): 58 to 112 s each on 16 vCPUs (AMD EPYC).", "RPBE single point on a slab in our DFT code, with a search for lower electronic states, 2 runs (96 to 130 atoms): 39 to 156 s each on 16 vCPUs (AMD EPYC, Intel Xeon).", "searches for saddles and their ends with a learned potential, and not DFT (130 atoms): 34 s on one shared H100.", "rev-vdW-DF2 force constants of an adsorbate by finite differences in our DFT code, 6 runs (130 atoms): 864 to 2,094 s each on 16 vCPUs (AMD EPYC, Intel Xeon)."]}